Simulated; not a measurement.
{"formula": "KAlF4", "space_group": "P4/mmm", "property": "Seebeck coefficient against doping and temperature", "of": {"carriers": "electrons"}, "method": {"name": "Boltzmann equation at a constant relaxation time, on r²SCAN's bands with spin–orbit coupling", "program": "The DFT code and BoltzTraP2 26.3.1", "known_error": "In our only tests with gaps over 1 eV in r²SCAN, on three oxides and TiCoSb, whose gaps reach 2.2 eV, it fell short of all 14 measured coefficients, typically by a third."}, "notes": ["BoltzTraP2 interpolated the bands from 85 k-points that symmetry leaves distinct, and misses further points near the edges by about 2 meV.", "Each mass is that of one parabolic band with as many electrons and the same conductivity or Seebeck coefficient.", "The values without an axis are for grains of all orientations side by side.", "While one sign of carrier conducts, the coefficient depends on how the relaxation time changes with energy, and not on its length. The second set of values has scattering in proportion to the density of states, which in doped crystals missed measurements by more, nearly always falling short, and sometimes had the wrong sign.", "The highest power factor is sought among the dopings of 10¹⁷ to 10²¹ per cm³ that give the coefficient the carriers' own sign, and leave the Fermi level within 0.5 eV of the gap.", "Doping only moves the Fermi level in the static crystal's bands, which is crude at 10²¹ per cm³. Phonon drag and polarons are left out, and whether the crystal can be so doped or so heated isn't calculated.", "The remaining notes are on the crystal's structure and ground state.", "A real form can lie above another if it is made at high pressure or temperature. DFT can also misrank two forms, as r²SCAN puts rutile above anatase, and hcp Co above bcc.", "The gap of a halide in r²SCAN is typically 25 to 35% too narrow, by our tests."], "caution": "Some of these results are doubtful; see the notes after them.", "structure": {"cell": {"a": 3.619, "c": 6.165}, "sites": [["K", "1a", 0, 0, 0], ["Al", "1d", 0.5, 0.5, 0.5], ["F", "2e", 0, 0.5, 0.5], ["F", "2h", 0.5, 0.5, 0.213]], "relaxed_in": "r²SCAN", "starting_structure": "a calculated one from the Materials Project"}, "values": {"net_doping_per_cm3": [1e+18, 1e+19, 1e+20, 1e+21], "seebeck_coefficient_microvolt_per_K": {"300 K": [-417, -225, -75, null], "600 K": [-507, -311, -134, null], "900 K": [-560, -363, -177, null]}, "seebeck_coefficient_with_scattering_by_density_of_states_microvolt_per_K": {"300 K": [-368, -182, -51, null], "600 K": [-460, -266, -99, null], "900 K": [-513, -316, -136, null]}, "seebeck_coefficient_by_axis_microvolt_per_K": {"a": {"300 K": [-417, -225, -75, null], "600 K": [-507, -311, -133, null], "900 K": [-560, -363, -176, null]}, "c": {"300 K": [-417, -225, -76, null], "600 K": [-508, -312, -134, null], "900 K": [-560, -363, -177, null]}}, "conductivity_over_relaxation_time_1e18_per_ohm_m_s": {"300 K": [0.05, 0.5, 4.9, null], "600 K": [0.05, 0.5, 4.9, null], "900 K": [0.049, 0.49, 4.8, null]}, "conductivity_over_relaxation_time_by_axis_1e18_per_ohm_m_s": {"a": {"300 K": [0.051, 0.51, 5.0, null], "600 K": [0.05, 0.5, 4.9, null], "900 K": [0.049, 0.49, 4.8, null]}, "c": {"300 K": [0.05, 0.5, 4.9, null], "600 K": [0.049, 0.49, 4.9, null], "900 K": [0.049, 0.49, 4.8, null]}}, "fermi_level_above_the_conduction_band_bottom_eV": {"300 K": [-0.06, 0.01, 0.14, null], "600 K": [-0.17, -0.05, 0.12, null], "900 K": [-0.31, -0.13, 0.09, null]}, "conductivity_mass_in_electron_masses": {"300 K": [0.56, 0.56, 0.57, null], "600 K": [0.57, 0.57, 0.58, null], "900 K": [0.57, 0.58, 0.58, null]}, "seebeck_mass_in_electron_masses": {"300 K": [0.55, 0.55, 0.56, null], "600 K": [0.56, 0.56, 0.56, null], "900 K": [0.56, 0.56, 0.56, null]}, "highest_power_factor_over_relaxation_time_1e10_W_per_m_K2_s": {"300 K": 3.1, "600 K": 8.8, "900 K": 16}, "doping_at_that_power_factor_per_cm3": {"300 K": 4e+19, "600 K": 1e+20, "900 K": 2e+20}, "seebeck_coefficient_at_that_power_factor_microvolt_per_K": {"300 K": -130, "600 K": -131, "900 K": -134}, "gap_of_these_bands_eV": 7.92}, "ground_state": {"method": "r²SCAN", "program": "dft", "energy_above_hull_meV_per_atom": 15, "magnetic_order": "none"}, "notes_on_the_results": {"notes": ["The bands have a gap of 7.92 eV, against a gap of 7.92 eV without spin–orbit coupling.", "Within 0.3 eV of their bottom, the conduction bands have minima at Γ (one valley).", "A null Seebeck coefficient at one doping is where the Fermi level would lie over 0.5 eV beyond the gap, which wasn't calculated.", "The remaining notes are on the crystal's structure and ground state.", "The crystal lies 15 meV per atom above another structure of this formula, a measured one (COD 1000208) in space group P2_1/m."]}, "run_times": {"this_property": ["r²SCAN+SOC single point with band energies, 3 runs (6 atoms, 128 k-points): from 11 s (bands at 8 k-points) to 19 s (bands at 60 k-points) on 4 vCPUs (Intel Xeon), summing to 48 s.", "BoltzTraP2, band interpolation and Boltzmann transport (6 atoms, 7 bands, 85 irreducible k-points): 6 s on 4 vCPUs (Intel Xeon).", "BoltzTraP2, band interpolation and search for valleys (6 atoms, 7 bands, 85 irreducible k-points): 2 s on 4 vCPUs (Intel Xeon).", "Together these used 3.7 vCPU-minutes."]}}